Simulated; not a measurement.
{"formula": "KYbSiS4", "space_group": "P2_1", "property": "relaxed structure and ground state", "method": {"name": "HSEsol", "program": "dft", "in_general": "The crystal is relaxed with density functional theory in a plane-wave PAW code, using HSEsol, a hybrid of PBEsol with a quarter of exact exchange at short range, with spin. DFT starts from a learned potential's guess (PET-MAD or PET-OMat) where that lies near the starting structure, and from the starting structure too where the guess goes far. A few collinear magnetic orders are tried wherever a moment survives, and the relaxation keeps the starting symmetry unless such an order lowers it. All this is at 0 K, for perfectly ordered crystals, without zero-point energy, spin–orbit coupling, a Hubbard U or long-range dispersion forces. Here r²SCAN relaxes each crystal first and searches its magnetic orders. HSEsol then relaxes it again on a coarser k-mesh, and its energy is corrected to the usual mesh by the change that r²SCAN shows between the two. In HSE06, where we tested it, that leaves an error of about 2 meV per atom in an insulator, and up to 20 in a metal. Where both functionals give a crystal no moments and a gap of over 0.15 eV, and r²SCAN shows that the coarser mesh displaces its structure, that is corrected in the same way.", "caveats": ["HSEsol keeps HSE06's screening length, which HSE06's authors chose partly by its agreement with 13 solids' measured band gaps, and this crystal may have been among them."]}, "notes": ["Yb's 4f electrons are in the valence. Functionals often place such levels poorly, and we haven't tested HSEsol on them."], "values": {"volume_Å3_per_atom": 23.77, "density_g_per_cm3": 3.68, "formation_energy_eV_per_atom": -1.471, "band_gap_eV": 2.07, "least_direct_gap_eV": 2.07, "magnetic_order": "antiferromagnetic", "net_spin_moment_μB_per_formula_unit": 0.0, "largest_atomic_spin_moment_μB": 0.96}, "structure": {"cell": {"a": 6.297, "b": 6.508, "c": 8.51, "beta": 107.37}, "sites": [["K", "2a", 0.2335, 0, 0.4356], ["Yb", "2a", 0.2689, 0.9754, 0.9495], ["Si", "2a", 0.2774, 0.5163, 0.1718], ["S", "2a", 0.0722, 0.5768, 0.9305], ["S", "2a", 0.0781, 0.5166, 0.3287], ["S", "2a", 0.4768, 0.2486, 0.7826], ["S", "2a", 0.4763, 0.2486, 0.1967]], "relaxed_in": "HSEsol", "starting_structure": "a measured one from the Crystallography Open Database", "before_relaxation": {"space_group": "P2_1", "cell": {"a": 6.316, "b": 6.557, "c": 8.571, "beta": 108.09}, "sites": [["K", "2a", 0.2301, 0, 0.4358], ["Yb", "2a", 0.2693, 0.9786, 0.9505], ["Si", "2a", 0.2821, 0.5157, 0.174], ["S", "2a", 0.0746, 0.5715, 0.931], ["S", "2a", 0.0833, 0.5148, 0.3298], ["S", "2a", 0.4751, 0.2507, 0.7815], ["S", "2a", 0.4825, 0.2515, 0.2002]]}}, "measured": ["Measured at 298 K: a = 6.316 Å, b = 6.557 Å, c = 8.571 Å and β = 108.09° (Zeitschrift für Kristallographie - New Crystal Structures 220, 293, 2005; COD 8102900). The relaxed volume is 1.4% smaller. In the measured cell, the relaxed fractional coordinates put every atom within 0.05 Å of its measured place."], "notes_on_the_results": {"notes": ["Relaxed KYbSiS₄: space group P2_1, 14 atoms in the primitive cell, 23.77 Å³ per atom, 3.68 g/cm³", "Neighbours: K has 8 S at 3.17 to 3.54 Å [1 more S at 4.20 Å]. Yb has 7 S at 2.71 to 2.86 Å. Si has 4 S (1 at 2.09, 2 at 2.11 and 1 at 2.12 Å) [SiS₄ tetrahedron, angles 101 to 115°]. S1 has 1 Si at 2.11 Å, 2 Yb at 2.72 and 2.86 Å and 1 K at 3.17 Å. S2 has 1 Si at 2.09 Å, 1 Yb at 2.71 Å and 3 K (1 at 3.20, 1 at 3.34 and 1 at 3.54 Å). S3 and S4 have 1 Si at 2.11 to 2.12 Å, 2 Yb at 2.74 to 2.83 Å and 2 K at 3.31 to 3.52 Å. The shortest Yb–Si distance is 3.29 Å and K–Si 3.81 Å.", "DFT ends in this structure both from the starting structure and from a learned potential's guess.", "Formation energy: −1.471 eV per atom, from bcc K (space group Im-3m), fcc Yb (space group Fm-3m), Si (space group Fd-3m) and orthorhombic S₈ (space group Fddd).", "Magnetism: antiferromagnetic, with no net moment. Spins are opposed in half of the Yb–Yb pairs at 4.28 Å and in half at 4.95 Å. The spins form (011) layers 2.0 to 3.1 Å apart, two up and two down. The moments within atomic spheres, whose radii are about 0.4 of each atom's shortest bond and so grow with it, are Yb ±0.96 μB. r²SCAN searched the magnetic orders from 11 collinear starts, and its best with opposed spins was then relaxed in HSEsol, as were parallel spins. In HSEsol it lies 0.2 meV per Yb below them, which is too little to rank them. In r²SCAN itself, the best order with opposed spins lies 3.2 meV per Yb below parallel spins.", "r²SCAN had relaxed the crystal to 24.66 Å³ per atom.", "Band gap (HSEsol): 2.07 eV, direct. That is in the zone of the magnetic cell, which is twice as large as the crystal's primitive cell and folds its bands. On this structure r²SCAN's gap is 0.22 eV, and direct."]}, "run_times": {"this_calculation": ["r²SCAN single point, 9 runs (14 atoms): from 13 s (36 k-points, light settings) to 2.0 min (30 k-points, spin-polarised) on 4 vCPUs, summing to 9.4 min.", "r²SCAN single point, 19 runs (spin-polarised): from 17 s (14 atoms, 36 k-points, light settings) to 2.0 min (28 atoms, 15 k-points) on 16 vCPUs, summing to 20 min.", "r²SCAN single point (28 atoms, 72 k-points, spin-polarised): 12 min on 32 vCPUs (Intel Xeon).", "r²SCAN relaxation, 3 runs (14 atoms, spin-polarised): from 53 s (30 k-points, 5 steps) to 8.3 min (120 k-points, 16 steps) on 16 vCPUs (AMD EPYC), summing to 10 min.", "HSEsol single point (28 atoms, 15 k-points, spin-polarised): 35 min on 32 vCPUs (AMD EPYC).", "HSEsol single point (14 atoms, 30 k-points, spin-polarised): 28 min on 16 vCPUs (Intel Xeon).", "HSEsol relaxation (28 atoms, 15 k-points, spin-polarised, 8 steps): 2.1 h on 32 vCPUs (AMD EPYC).", "HSEsol relaxation (14 atoms, 30 k-points, spin-polarised, 8 steps): 3.0 h on 16 vCPUs (Intel Xeon).", "r²SCAN single point with band energies, 2 runs (28 atoms, 72 k-points, spin-polarised): 3.4 min (bands at 40 k-points) and 7.5 min (bands at 129 k-points) on 16 vCPUs.", "HSEsol single point with band energies (28 atoms, 12 k-points, bands at 3 k-points, spin-polarised): 20 min on 32 vCPUs (AMD EPYC).", "Together these used 172 vCPU-hours."]}}